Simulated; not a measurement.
{"formula": "Mg5AuIn", "space_group": "P4/mmm", "property": "Mössbauer parameters", "of": {"nucleus": "197Au"}, "method": {"name": "r²SCAN", "program": "dft", "known_error": "Those of linear gold(I) were 11 to 38% too small, and those of square-planar gold(III) up to 1.9 mm/s off, most of all where the measured one is near zero."}, "notes": ["Spin–orbit coupling is left out, which can move the gradients at and beside Au and In. In our tests it moved some heavy elements' by next to nothing, and Bi's in Bi₂Se₃ by over half.", "The line was fitted to shifts from −1.47 to +2.45 mm/s, so one outside that range may be further off."], "structure": {"cell": {"a": 4.611, "c": 7.126}, "sites": [["Mg", "1a", 0, 0, 0], ["Mg", "4i", 0, 0.5, 0.2904], ["Au", "1b", 0, 0, 0.5], ["In", "1c", 0.5, 0.5, 0]], "relaxed_in": "r²SCAN", "starting_structure": "a calculated one from the Alexandria database"}, "values": {"sites": {"Au": {"isomer_shift_mm_per_s": null, "quadrupole_splitting_mm_per_s": 0.65, "Vzz_1e21_V_per_m2": 6.12, "asymmetry": 0, "Vzz_axis": "along c"}}}, "ground_state": {"method": "r²SCAN", "program": "dft", "energy_above_hull_meV_per_atom": 1, "magnetic_order": "none"}, "notes_on_the_results": {"notes": ["The parameters are for atoms at rest. Velocities are for the γ ray of 77.3 keV. The splitting has the sign of eQVzz, for the ground level's tabulated quadrupole moment Q of +547 mb (Stone, IAEA, INDC(NDS)-0833, 2021).", "At Au the isomer shift comes out as +5.53 mm/s.", "By Löwdin's projections in the DFT code, Au's d orbitals hold 9.83 electrons, and dxy + dx²−y² − (dxz + dyz)/2 − dz² is +0.01, with z along the axis of Vzz. These counts move charge from anions to cations, so they compare only between sites with like neighbours, and to about 0.03 electron. A positive imbalance makes Vzz more positive, but uneven p orbitals, which aren't counted, often outweigh it.", "The isomer shift is against a source in Pt, from the density at the nucleus by a straight line that is fitted to the measured shifts of 12 sites. It misses those by nearly a fifth of their range, so the shift isn't given as a value."]}, "run_times": {"this_property": ["r²SCAN single point with electric field gradients (7 atoms, 2,592 k-points): 62 s on 4 vCPUs (Intel Xeon).", "r²SCAN single point with electric field gradients on a coarser k-mesh as a check (7 atoms, 1,176 k-points): 32 s on 4 vCPUs (Intel Xeon).", "r²SCAN single point (7 atoms, 576 k-points): 16 s on 4 vCPUs (AMD EPYC).", "Together these used 7.3 vCPU-minutes."]}}